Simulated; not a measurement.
{"formula": "Na2In2GeS6", "space_group": "Cc", "property": "relaxed structure and ground state", "method": {"name": "PBEsol", "program": "dft", "in_general": "The crystal is relaxed with density functional theory in a plane-wave PAW code, using PBEsol, a GGA functional, with spin. DFT starts from a learned potential's guess (PET-MAD or PET-OMat) where that lies near the starting structure, and from the starting structure too where the guess goes far. A few collinear magnetic orders are tried wherever a moment survives, and the relaxation keeps the starting symmetry unless such an order lowers it. All this is at 0 K, for perfectly ordered crystals, without zero-point energy, spin–orbit coupling, a Hubbard U or long-range dispersion forces."}, "values": {"volume_Å3_per_atom": 25.26, "density_g_per_cm3": 3.23, "formation_energy_eV_per_atom": -0.756, "band_gap_eV": 2.26, "least_direct_gap_eV": 2.26, "magnetic_order": "none"}, "structure": {"cell": {"a": 12.04, "b": 7.928, "c": 12.296, "beta": 108.74}, "sites": [["Na", "4a", 0, 0.0725, 0], ["Na", "4a", 0.2208, 0.2932, 0.676], ["In", "4a", 0.043, 0.4174, 0.3155], ["In", "4a", 0.3588, 0.0591, 0.0109], ["Ge", "4a", 0.2965, 0.2205, 0.2555], ["S", "4a", 0.022, 0.277, 0.4848], ["S", "4a", 0.2173, -0.0022, 0.8156], ["S", "4a", 0.2197, 0.2435, 0.0671], ["S", "4a", 0.2556, 0.4525, 0.339], ["S", "4a", 0.4204, 0.1961, 0.6292], ["S", "4a", 0.4909, 0.2231, 0.3057]], "relaxed_in": "PBEsol", "starting_structure": "a measured one from the Crystallography Open Database", "before_relaxation": {"space_group": "Cc", "cell": {"a": 12.165, "b": 7.821, "c": 12.236, "beta": 108.66}, "sites": [["Na", "4a", 0, 0.0716, 0], ["Na", "4a", 0.2191, 0.316, 0.6571], ["In", "4a", 0.0347, 0.4207, 0.3075], ["In", "4a", 0.3517, 0.0651, 0.0025], ["Ge", "4a", 0.2895, 0.2224, 0.2519], ["S", "4a", 0.0154, 0.2778, 0.4767], ["S", "4a", 0.2127, 0.0024, 0.807], ["S", "4a", 0.2176, 0.2513, 0.0634], ["S", "4a", 0.2451, 0.4546, 0.3344], ["S", "4a", 0.4148, 0.1922, 0.6213], ["S", "4a", 0.4804, 0.2276, 0.3013]]}}, "measured": ["Measured at an unlisted temperature: a = 12.165 Å, b = 7.821 Å, c = 12.236 Å and β = 108.66° (Yohannan and Vidyasagar, Journal of Solid State Chemistry, 2016; COD 1561503). The relaxed volume is 0.8% larger. In the measured cell, the relaxed fractional coordinates put every atom within 0.25 Å of its measured place."], "notes_on_the_results": {"notes": ["Relaxed Na₂In₂GeS₆: space group Cc, 22 atoms in the primitive cell, 25.26 Å³ per atom, 3.23 g/cm³", "Neighbours: Na1 has 5 S at 2.79 to 2.98 Å [distorted NaS₅ trigonal bipyramid]. Na2 has 4 S at 2.76 to 2.91 Å [NaS₄, with angles of 94 to 122°]. In1 and In2 have 4 S at 2.44 to 2.51 Å [InS₄ tetrahedron, angles 94 to 116°]. Ge has 4 S (2 at 2.21, 1 at 2.22 and 1 at 2.24 Å) [GeS₄ tetrahedron, angles 103 to 116°]. S1 and S5 have 2 In at 2.44 to 2.46 Å (100 to 103° apart) and 2 Na at 2.76 to 2.80 Å. S2, S3 and S6 have 1 Ge at 2.21 to 2.22 Å, 1 In at 2.48 to 2.51 Å (Ge–S–In 99 to 104°) and 1 Na at 2.85 to 2.91 Å. S4 has 1 Ge at 2.24 Å, 1 In at 2.50 Å and 2 Na at 2.78 and 2.98 Å. The shortest In–Ge distance is 3.56 Å, Na–Ge 3.61 Å, In–In 3.76 Å and Na–In 3.89 Å.", "DFT ends in this structure both from the starting structure and from a learned potential's guess.", "Formation energy: −0.756 eV per atom, from bcc Na (space group Im-3m), tetragonal In (space group I4/mmm), Ge (space group Fd-3m) and orthorhombic S₈ (space group Fddd).", "Magnetism: no moments survive from a start with parallel spins.", "Band gap (PBEsol): 2.26 eV, direct, at Γ."]}, "run_times": {"this_calculation": ["The learned potential PET-MAD, first guess at the structure, which DFT may not use (22 atoms): 15 s on 4 vCPUs (AMD EPYC).", "PBEsol single point, 3 runs (22 atoms): from 33 s (24 k-points, spin-polarised) to 35 s (75 k-points) on 4 vCPUs (AMD EPYC), summing to 1.7 min.", "PBEsol relaxation (22 atoms, 24 k-points, 6 steps): 10 s on 16 vCPUs (AMD EPYC).", "PBEsol relaxation (22 atoms, 15 k-points, 6 steps): 25 s on 4 vCPUs (AMD EPYC).", "PBEsol single point with band energies (22 atoms, 24 k-points, bands at 50 k-points): 11 s on 16 vCPUs (AMD EPYC).", "PBEsol single point with band energies, 2 runs (22 atoms, 24 k-points): 19 s (bands at 15 k-points) and 21 s (bands at 11 k-points) on 4 vCPUs (AMD EPYC).", "Together these used 18 vCPU-minutes."]}}